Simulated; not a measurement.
{"material": "amorphous Al₆₃Si₃₂B₅ oxynitride with 33% N", "family": "silicate glasses and oxynitrides", "design": {"base": "Al", "second": "B", "second_percent": 5, "third": "Si", "third_percent": 32, "fourth": null, "fourth_percent": 0, "nitrogen": 33}, "nominal_atomic_percent": {"Al": 25.98, "B": 2.06, "N": 19.39, "O": 39.37, "Si": 13.2}, "method": "One cell of this glass, which learned potentials quenched from the melt and DFT then relaxed. One cell's values scatter about the glass's. Springs kept the hot anions from pairing. So fast a quench leaves more disorder than a real glass has, and the composition may really crystallise or unmix. VASP then calculated the cells in r²SCAN+rVV10 at one k-point, without spin. A learned potential proposes how the ions follow a strain or a field, and directions in which it slides are pinned. That can leave one cell's modulus a fifth too high. The moduli are Voigt's averages, an upper bound. Neighbours are counted within 1.32 times the cation's usual distance to its three nearest anions, and their means are over the cations. The mean bond length averages each kind of bond's median. The formation energy is from the elements' crystals and molecules, with no correction. The electrons' responses are plain r²SCAN's. The spectrum is of independent electrons on a finer mesh, with the empty bands raised by HSE06's shift. Tauc's line is fitted where α is 30,000 to 200,000 per cm, and no gap is given where it ends well below the cells' lowest transitions. The index is at 633 nm, from ε∞ in a finite field, with that spectrum's dispersion.", "check_against_measurements": {"summary": "Against measurements on dense films and bulk glasses of oxides and oxynitrides, this method's mean error, and its root-mean-square error in a change, were: density 1% low and 5% (45 cases); Young's modulus 18% low and 21% (29 cases); index 1% high and 3% (34 cases); dielectric constant κ 3% low and 37% (76 cases); Tauc gap 13% low and 23% (31 cases, and 1 with no value). Over amorphous materials of all sorts, they were 1% high and 2% for 50 bond lengths, and 1% high and 13% for 53 coordination numbers. No formation energy or thermal conductivity was compared.", "properties": {"density": {"bar": "met", "least_change_taken_as_resolved": "12%"}, "Young's modulus": {"bar": "missed, with an error in a change of 21% (23% among films), against a bar of 11% and 64% for predicting no change", "least_change_taken_as_resolved": "26%"}, "refractive index": {"bar": "missed, with an error in a change of 4.1% among films, against a bar of 3.5% and 19% for predicting no change", "least_change_taken_as_resolved": "7%"}, "dielectric constant κ": {"bar": "missed, with an error in a change of 37% (45% among films), against a bar of 15% and 90% for predicting no change", "least_change_taken_as_resolved": "45%"}, "Tauc gap": {"bar": "missed, with an error in a change of 23%, against a bar of 9% and 39% for predicting no change", "least_change_taken_as_resolved": "26%"}, "mean bond length": {"bar": "missed, with an error in a change of 2.7% among films, against a bar of 2% and 22% for predicting no change", "least_change_taken_as_resolved": "4%"}, "mean coordination number": {"bar": "missed, with an error in a change of 13% (15% among films), against a bar of 10% and 69% for predicting no change", "least_change_taken_as_resolved": "17%"}}}, "atoms_in_the_cell": {"Al": 25, "B": 2, "N": 19, "O": 38, "Si": 13}, "density_g_per_cm3": 2.992, "youngs_modulus_gpa": 178.312, "mean_coordination": 4.2, "mean_bond_length_angstrom": 1.778, "formation_energy_ev_per_atom": -2.422, "bulk_modulus_gpa": 125.892, "shear_modulus_gpa": 70.539, "failures": [], "structure_from_the_learned_potential": {"cubic_cell_side_angstrom": 10.236, "positions_angstrom": {"Al": [[8.196, 7.16, 1.222], [0.083, 4.771, 5.757], [4.003, 8.671, 4.097], [5.148, 6.422, 1.416], [4.222, 0.427, 2.369], [4.117, 4.034, 9.656], [7.899, 5.406, 3.238], [7.01, 8.86, 9.564], [3.227, 5.021, 6.909], [2.139, 7.481, 2.359], [6.683, 8.323, 3.335], [6.014, 2.614, 5.398], [0.639, 1.915, 0.359], [4.589, 3.813, 2.4], [8.425, 0.504, 3.966], [8.592, 2.726, 7.49], [0.059, 9.51, 0.647], [8.552, 5.506, 8.61], [5.394, 6.697, 8.452], [9.547, 3.191, 3.049], [2.697, 6.203, 9.788], [7.978, 0.385, 0.779], [8.815, 4.075, 0.602], [7.356, 5.165, 6.4], [1.508, 10.195, 3.015]], "B": [[2.446, 2.613, 3.619], [0.356, 2.368, 5.075]], "N": [[8.376, 8.848, 0.624], [0.015, 2.928, 6.465], [8.373, 8.935, 3.748], [0.221, 3.493, 1.373], [4.134, 10.197, 0.517], [0.584, 8.571, 2.259], [1.457, 8.34, 6.795], [9.872, 1.66, 4.077], [1.939, 0.986, 6.521], [5.361, 1.976, 1.776], [5.629, 7.718, 10.004], [7.863, 3.709, 2.239], [4.111, 9.683, 5.596], [3.431, 7.255, 1.004], [3.974, 5.538, 8.544], [3.017, 1.301, 3.822], [6.746, 6.764, 2.268], [5.492, 7.687, 4.714], [2.799, 3.421, 2.512]], "O": [[5.396, 8.013, 7.376], [7.966, 1.172, 7.744], [7.198, 3.427, 6.495], [1.098, 2.175, 8.958], [1.481, 5.841, 2.182], [9.159, 6.568, 2.618], [0.083, 7.138, 4.732], [4.576, 5.255, 5.809], [2.673, 7.363, 4.285], [8.632, 5.837, 0.089], [5.69, 3.389, 3.778], [5.448, 9.547, 3.03], [1.277, 0.668, 1.401], [9.423, 0.986, 0.148], [1.216, 6.667, 8.985], [1.667, 5.698, 6.081], [7.977, 8.73, 8.138], [2.599, 3.5, 7.344], [3.161, 8.335, 8.909], [4.59, 5.608, 3.137], [7.069, 1.628, 4.377], [5.024, 4.695, 0.84], [6.891, 5.801, 7.993], [9.076, 5.458, 6.888], [4.703, 2.425, 9.397], [6.899, 5.557, 4.765], [1.472, 3.108, 4.551], [6.879, 9.743, 6.045], [2.452, 4.493, 0.134], [1.087, 9.573, 4.6], [9.564, 10.026, 6.38], [3.021, 9.233, 2.748], [9.354, 4.536, 4.261], [6.577, 0.442, 9.942], [8.681, 3.733, 9.021], [7.837, 1.115, 2.306], [0.715, 9.247, 9.294], [4.531, 2.069, 6.031]], "Si": [[1.467, 2.384, 7.43], [4.085, 8.573, 0.039], [0.935, 9.859, 6.16], [5.499, 8.851, 6.058], [1.526, 7.266, 5.462], [1.566, 8.182, 8.493], [8.117, 9.948, 7.117], [5.166, 1.256, 0.165], [3.441, 0.978, 5.54], [6.749, 2.361, 2.793], [5.257, 6.015, 4.565], [1.716, 4.375, 1.63], [9.7, 7.947, 3.405]]}}, "structure_relaxed_by_dft": {"cubic_cell_side_angstrom": 10.241, "positions_angstrom": {"Al": [[8.203, 7.164, 1.221], [0.09, 4.786, 5.746], [4.012, 8.667, 4.092], [5.152, 6.426, 1.423], [4.22, 0.422, 2.37], [4.121, 4.041, 9.662], [7.913, 5.405, 3.243], [7.018, 8.862, 9.572], [3.236, 5.017, 6.916], [2.142, 7.489, 2.36], [6.687, 8.322, 3.342], [6.017, 2.627, 5.396], [0.655, 1.915, 0.363], [4.586, 3.826, 2.401], [8.42, 0.506, 3.965], [8.6, 2.729, 7.492], [0.055, 9.518, 0.658], [8.568, 5.516, 8.611], [5.407, 6.698, 8.452], [9.554, 3.192, 3.053], [2.696, 6.213, 9.79], [7.981, 0.386, 0.771], [8.822, 4.073, 0.597], [7.368, 5.173, 6.401], [1.519, 10.196, 3.02]], "B": [[2.443, 2.615, 3.614], [0.355, 2.366, 5.082]], "N": [[8.385, 8.852, 0.618], [0.013, 2.933, 6.471], [8.375, 8.932, 3.769], [0.224, 3.498, 1.37], [4.13, 10.199, 0.514], [0.583, 8.583, 2.264], [1.455, 8.346, 6.801], [9.86, 1.665, 4.089], [1.937, 0.996, 6.515], [5.356, 1.976, 1.771], [5.633, 7.725, 10.008], [7.867, 3.706, 2.232], [4.117, 9.693, 5.59], [3.436, 7.257, 1.006], [3.98, 5.545, 8.552], [3.012, 1.298, 3.818], [6.751, 6.77, 2.273], [5.498, 7.687, 4.723], [2.797, 3.43, 2.514]], "O": [[5.375, 8.014, 7.377], [7.978, 1.174, 7.757], [7.206, 3.432, 6.492], [1.093, 2.173, 8.962], [1.479, 5.856, 2.177], [9.163, 6.577, 2.62], [0.093, 7.127, 4.733], [4.586, 5.25, 5.817], [2.68, 7.366, 4.29], [8.633, 5.838, 0.091], [5.689, 3.393, 3.772], [5.449, 9.537, 3.023], [1.294, 0.679, 1.416], [9.439, 0.987, 0.172], [1.201, 6.663, 8.995], [1.678, 5.7, 6.095], [7.98, 8.726, 8.142], [2.601, 3.501, 7.346], [3.149, 8.323, 8.926], [4.591, 5.613, 3.141], [7.057, 1.625, 4.376], [5.027, 4.699, 0.843], [6.906, 5.815, 7.994], [9.092, 5.461, 6.89], [4.692, 2.427, 9.405], [6.908, 5.56, 4.764], [1.467, 3.111, 4.549], [6.881, 9.751, 6.059], [2.461, 4.502, 0.135], [1.094, 9.571, 4.603], [9.572, 10.029, 6.389], [3.026, 9.231, 2.749], [9.357, 4.543, 4.256], [6.573, 0.436, 9.948], [8.68, 3.74, 9.021], [7.824, 1.105, 2.304], [0.715, 9.255, 9.308], [4.528, 2.08, 6.019]], "Si": [[1.463, 2.39, 7.431], [4.088, 8.575, 0.038], [0.938, 9.867, 6.163], [5.496, 8.858, 6.063], [1.534, 7.269, 5.47], [1.554, 8.184, 8.498], [8.124, 9.952, 7.128], [5.16, 1.251, 0.163], [3.44, 0.98, 5.538], [6.747, 2.36, 2.788], [5.263, 6.014, 4.569], [1.713, 4.385, 1.631], [9.705, 7.951, 3.413]]}}, "run_times": ["melt and quench on the learned potential PET-MAD-S 1.6 (with VASP's single points, to correct its pressure), 6 runs (97 to 102 atoms): 5,715 to 5,979 s each on 4 vCPUs (AMD EPYC).", "r²SCAN+rVV10 relaxation in VASP, 6 runs (97 to 102 atoms): 160 to 428 s each on 16 vCPUs (AMD EPYC, Intel Xeon).", "r²SCAN response to a field in VASP, 4 runs (97 to 102 atoms): 500 to 1,167 s each on 16 vCPUs (AMD EPYC).", "r²SCAN+rVV10 force constants in VASP, 4 runs (97 to 102 atoms): 356 to 577 s each on 16 vCPUs (AMD EPYC).", "r²SCAN+rVV10 elastic constants in VASP, 6 runs (97 to 102 atoms): 394 to 808 s each on 16 vCPUs (AMD EPYC).", "HSE06 levels in VASP, 4 runs (97 to 102 atoms): 73 to 86 s each on 16 vCPUs (AMD EPYC).", "r²SCAN optical spectrum in VASP, 4 runs (97 to 102 atoms): 229 to 522 s each on 16 vCPUs (AMD EPYC, Intel Xeon)."]}